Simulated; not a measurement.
{"formula": "Na3TmCl6", "space_group": "R-3", "property": "band gap", "method": {"name": "HSE06, without phonons or spin–orbit coupling", "program": "our DFT code"}, "notes": ["Real 4f levels can lie within the gap, and absorb light below it.", "The remaining notes are on the crystal's structure and ground state.", "Tm is calculated as trivalent, with its 4f electrons held in the core, so their moment and levels are left out. Its PAW file is pslibrary's, regenerated with an added f projector that was set by agreement with VASP.", "Tm's empty 4f level may really lie below the conduction band, and narrow the gap."], "caution": "The crystal's structure or ground state is in some doubt; see the notes after the results.", "structure": {"cell": {"a": 6.927, "c": 18.338}, "sites": [["Na", "3a", 0, 0, 0], ["Na", "6c", 0, 0, 0.3019], ["Tm", "3b", 0, 0, 0.5], ["Cl", "18f", 0.0233, 0.3101, 0.5849]], "relaxed_in": "r²SCAN+rVV10", "starting_structure": "a calculated one from the Open Quantum Materials Database"}, "values": {"band_gap_eV": 7.0, "gap_type": "direct", "valence_top_at": "Γ", "conduction_bottom_at": "Γ", "least_direct_gap_eV": 7.0}, "ground_state": {"method": "r²SCAN+rVV10", "program": "our DFT code", "energy_above_hull_meV_per_atom": 12, "band_gap_eV": 6.21, "magnetic_order_without_4f_moments": "none"}, "notes_on_the_results": {"notes": ["The remaining notes are on the crystal's structure and ground state.", "The crystal lies 12 meV per atom above another structure of this formula, one from the Materials Project in space group P2_1/c."], "on_the_method": {"known_error": "In our tests on 19 halides to which it gave over 6 eV, HSE06 was 2 eV narrower than the measured gap on average."}}, "run_times": {"this_property": ["Our DFT code, HSE06 single point with band energies (10 atoms, 25 k-points, bands at 5 k-points): 46 s on 16 vCPUs (Intel Xeon)."]}}